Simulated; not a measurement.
{"formula": "Ag2TeO3", "space_group": "P2_1/c", "property": "point defect", "of": {"defect": "Sb on Te's site"}, "method": {"name": "r²SCAN supercell at one k-point, searched from several starting structures in PBEsol, corrected for its size, and set against HSE06's band edges", "program": "VASP 6.6.1, with our DFT code for the band edges and the permittivity, and pydefect 0.10.1 for the correction"}, "notes": ["Charges from +1 to −1 were calculated, in a supercell of 96 atoms whose images lie 11.8 Å apart. There, at one mean-value k-point, away from Γ, VASP relaxed nine defect structures with PBEsol, and then, with r²SCAN, the best at each charge that the defect held. A relaxation stops, often at its first step in the second functional, once it is predicted to gain under 4 meV more in the first or 8 meV in the second, and that gain is counted. One that runs out of steps may have up to 50 meV left. The size correction (after Kumagai and Oba) uses a static permittivity of 10.0 to 13.6 by axis.", "The remaining notes are on the crystal's structure and ground state.", "r²SCAN puts Cu's and Ag's filled d levels too high, so such a compound's gap is typically 0.8 to 1.5 eV too narrow, and can close."], "caution": "Some of these results are doubtful; see the notes after them.", "values": {"host_band_gap_eV": 3.12, "stable_charges": [0, -1], "transition_levels": [{"charges": "0/-1", "above_valence_band_eV": 0.98, "below_conduction_band_eV": 2.13}], "formation_energy_with_fermi_level_at_valence_band_top_eV": {"+1": 2.25, "0": 2.16, "-1": 3.14}, "formation_energy_with_fermi_level_in_mid_gap_eV": 1.59, "growth_for_these_energies": {"chemical_potentials_from_elements_at_0_K_eV": {"Sb": -3.24, "Te": -1.5}, "in_equilibrium_with": ["the phases into which the crystal would decompose, in its place", "solid TeO₂ from the Materials Project", "solid Ag₁₃O₆Te (structure by analogy)", "solid AgTeO₃ from the Materials Project", "solid AgSbO₃ from the Materials Project"]}, "unpaired_electrons": {"0": 1, "-1": 0}}, "structure": {"cell": {"a": 4.912, "b": 10.467, "c": 7.149, "beta": 93.43}, "sites": [["Ag", "4e", 0.2635, 0.0737, 0.3861], ["Ag", "4e", 0.2625, 0.7521, 0.8867], ["Te", "4e", 0.2427, 0.0978, 0.8642], ["O", "4e", 0.1409, 0.611, 0.6277], ["O", "4e", 0.2424, 0.531, 0.1799], ["O", "4e", 0.2753, 0.2377, 0.6997]], "relaxed_in": "r²SCAN", "starting_structure": "a measured one from the Crystallography Open Database"}, "ground_state": {"method": "r²SCAN", "program": "our DFT code", "energy_above_hull_meV_per_atom": 32, "magnetic_order": "none"}, "notes_on_the_results": {"notes": ["Aligned by the mean electrostatic potential, HSE06's valence-band top lies 0.80 eV below r²SCAN's, and its conduction-band bottom 0.32 eV above r²SCAN's, whose gap is 2.00 eV with the supercell's settings. These values leave out spin–orbit coupling, which narrows the ground state's gap by 0.03 eV. Unless it is said below, a deep level stays put while those edges move, so its depth changes by that edge's shift.", "No positive state was found to be stable in the gap (though the crossing (+1/0) lies only 0.09 eV inside the valence band).", "At a charge of −1, it has 3 O at 1.98 Å, where Te had 3 O at 1.89 Å. At a charge of 0, with one unpaired electron and 46% of the atoms' spin on one Ag and two O, it has 3 O at 1.97 to 2.00 Å, where Te had 3 O at 1.89 Å.", "By these energies the crystal can't form from O₂ at 1000 K and 1 bar (−1.10 eV for O), so, of the growths that its competing phases allow, the one that needs the least of that gas is taken, whether or not it is the best. These energies put the crystal 32 meV per atom above its competing phases of other formulas, so it is taken as level with them, which narrows the chemical potentials' range or fixes them.", "The following capture's numbers are only for information, and aren't settled, since its level may in truth be shallow. At a charge of 0 the defect can capture an electron from the conduction-band bottom, which frees 2.14 eV. The atoms then move, by 6.3 amu^½ Å in mass-weighted distance, and give 0.45 eV to phonons, so the emission peaks at 1.68 eV. Of that relaxation, 0.16 eV is the correction for the cell's size, mostly for the ions' polarisation beyond it. The motion and its forces are only those within the cell. By the forces that set off that motion, the phonons' mean energy is 36 meV, and so the Huang–Rhys factor is 13. That makes the band 0.30 eV wide at half its height in the cold, and 0.39 eV at 300 K. The two states' parabolas cross 1.6 eV up, which is the classical barrier to capture without light. Any error in HSE06's gap passes into these energies.", "At a charge of +1, where it isn't stable, the last carriers may be the band's own, which only so small a cell holds near the defect. The depth of the level (0/−1) is nearly all the valence-band top's move to HSE06's and the size correction, so it may in truth be shallow. Only the nearest neighbours are listed, so longer bonds may be left out. HSE06 often makes so wide a gap too narrow, by a few tenths of an eV or, in the widest, by over 2 eV, so levels may lie further from one edge or both than is given, and one just inside the true gap may be missed. The edges' error also passes into the formation energies of charged states, and of those with a shallow or localised carrier."], "on_the_method": {"known_error": "Twenty donors' levels were 0.15 eV from measured ones on average, but the seven deeper than 0.1 eV were 0.4 off and the worst 1.4; formation energies were 0.5 eV off for Schottky and Frenkel pairs, nearly all in halides, and a like calculation of neutral oxygen vacancies was 0.8 eV off."}}, "run_times": {"this_property": ["Our DFT code, r²SCAN single point (24 atoms, 36 k-points): 12 s on 4 vCPUs (AMD EPYC 9R45).", "Our DFT code, HSE06 single point with band energies (24 atoms, 45 k-points, bands at 1 k-point): 5.6 min on 16 vCPUs (AMD EPYC).", "Our DFT code, r²SCAN single point with band energies (24 atoms, 72 k-points, bands at 4 k-points): 14 s on 16 vCPUs (AMD EPYC).", "Our DFT code, r²SCAN DFPT Γ-point phonons, permittivity and Born charges with their ground state (24 atoms, 48 k-points, further k-points of its own for the field's response): 2.0 min on 16 vCPUs (Intel Xeon).", "pydefect, finite-size charge corrections, 18 runs: 2 to 4 s each on 4 vCPUs (AMD EPYC), summing to 44 s.", "Its runs, timed or not, include those on the perfect crystal, and any on an element, but not those behind its hull of competing phases."]}}